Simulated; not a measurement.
{"formula": "TaNbRuRh", "space_group": "I-4m2", "property": "optical response and colour of a metal", "method": {"name": "r²SCAN", "program": "dft", "known_error": "In our tests on 21 metals, its reflectance near 633 nm missed the measured one by 4 percentage points in the median, but by 19 to 28 in copper, TiN and AuAl₂, and in an earlier test by 38 in VN."}, "notes": ["The spectrum is that of independent particles, without local fields or spin–orbit coupling. The free electrons' damping isn't calculated, but taken as 0.1 eV. The transitions between bands are smeared by 0.1 eV, and their lifetimes, which would smooth peaks and dips, are left out.", "A reflectance is a flat surface's at normal incidence, and the colour is that of its mirror reflection in daylight. They and ε are means over polarisations. The film is free-standing and has that mean ε, and the sunlight is AM1.5G. The sphere is far smaller than the wavelength, and a value for a range is a mean over photon energy.", "The lowest plasmon is taken as the first energy at which ε₁ rises through zero with an ε₂ under 2, or under 5 if that zero is sharp. The strongest peak of energy loss can lie far higher. Over 8 eV ε₁ often grazes zero, so the plasmon can be many eV wide, and another zero could have counted. Its energy hasn't been tested against measurement."], "values": {"unscreened_plasma_energy_of_free_electrons_eV": 6.84, "least_unscreened_plasma_energy_over_polarisations_eV": 6.35, "polarisation_of_plasmon_and_onset": "across c", "lowest_plasmon_eV": 10.06, "interband_onset_eV": null, "reflectance_percent": {"450 nm": 62, "550 nm": 59, "633 nm": 57, "650 nm": 56}, "permittivity_at_633_nm": {"ε1": 11, "ε2": 32}, "interband_ε2": {"0.5 eV": 46, "0.75 eV": 18, "1 eV": 12, "1.25 eV": 13, "1.5 eV": 17, "2 eV": 32, "3 eV": 24, "5 eV": 15}, "colour_CIELAB": {"L*": 81, "a*": -1, "b*": -2, "C*": 3}, "sunlight_absorbed_by_an_opaque_piece_percent": 37, "daylight_through_a_10_nm_film_percent": 12, "width_of_hyperbolic_range_eV": 0.0, "absorption_of_a_small_sphere_in_water_um2_per_um3": {"400 to 700 nm": 8.4, "700 to 1350 nm": 5.8}, "mean_interband_ε2_from_800_to_2500_nm": 18}, "structure": {"cell": {"a": 4.153, "c": 7.291}, "sites": [["Ta", "2a", 0, 0, 0], ["Nb", "2b", 0, 0, 0.5], ["Ru", "2c", 0, 0.5, 0.25], ["Rh", "2d", 0, 0.5, 0.75]], "relaxed_in": "r²SCAN", "starting_structure": "a calculated one from the Alexandria database"}, "ground_state": {"method": "r²SCAN", "program": "dft", "energy_above_hull_meV_per_atom": 99, "magnetic_order": "none"}, "notes_on_the_results": {"notes": ["The free electrons' plasma energy is 6.84 eV (7.1 across c and 6.3 along c). The plasmon is given for light polarised across c, where the crystal conducts best. That polarisation's ε₁ first rises through zero at 1.39 eV, but with an ε₂ of 17 that is too damped to count as a plasmon. The lowest zero that is sharp, or has little loss, is the plasmon at 10.06 eV.", "Up to 8 eV, the mean ε₂ of the transitions between bands has a local peak of 34 at 2.4 eV. For light polarised across c, the ε₂ of the transitions between bands is already over 1 at 0.3 eV, the lowest energy that is looked at, so no onset is given. A clear window, in which it stays under 1 just above the plasmon, is looked for only where the plasmon lies under 5 eV.", "At 633 nm, depending on the polarisation, it reflects 59% across c and 54% along c, a contrast of 5 points.", "Between 0.5 and 5 eV, a small sphere of it in water absorbs with its most prominent peak at 1.32 eV, where its cross-section for each volume is 9.0 μm² per μm³ and ε is −1.0 + 13i for the polarisation that absorbs most. By 5 eV that cross-section has risen further, to 37. The sphere's plasmon needs ε₁ near −3.5 and a small ε₂.", "From 2.46 eV to 3.82 eV, ε₁ is negative for one polarisation and positive for another, and that is the widest of several such stretches. But to count as hyperbolic it has to be larger in size than ε₂ in both, and no such range is 0.05 eV wide. Within that stretch it comes nearest at 3.48 eV, where ε is −6.1 + 17i across c and 3.0 + 20i along c."]}, "run_times": {"this_property": ["r²SCAN single point with independent-particle optics (4 atoms, 972 k-points, 486-point k-mesh for the optics, 72 bands, k·p interpolation between the k-points): 41 s on 4 vCPUs (AMD EPYC)."]}}